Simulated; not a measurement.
{"series": "A surface atom desorbs with its end groups (the atom's end groups: Cl₂; the atom's bonds to the solid: 2; the earlier steps: 1 × HCl; what leaves with it: Cl₂)", "what_changes": "the surface and its site", "about": "These values are gathered from the members' own records, and the series may have further members that aren't given here. A pair of members is compared in the methods that have both. The methods disagree on it if two put it in opposite orders, each by more than any stated margin, and it's otherwise too close to tell if one is within that margin. Signs are counted likewise. A percentage is null where the mean size is within the margin. Agreement between methods doesn't show that they're right.", "quantities": [{"quantity": "the barrier from the lowest earlier minimum on the surface to the saddle, in eV", "methods_and_checks": [{"for": ["Ge(100)-(2×1), with one Cl on each dimer atom; site 1; (*Ge)₂GeCl₂", "Si(100)-(2×1), with one Cl on each dimer atom; site 1; (*Si)₂SiCl₂", "Si(100)-(2×1), with one H on each dimer atom; site 1; (*Si)₂SiCl₂", "Si₀.₅Ge₀.₅(100)-(2×1), with one Cl on each dimer atom; site 1; (*Ge)(*Si)SiCl₂"], "about": "Plane-wave PAW DFT on slabs in the DFT code, with no zero-point terms. A learned potential proposed the structures, r²SCAN+rVV10 converged them, and any other method is a single point on those. Against seven measured activation energies of eliminations from silanes, halodisilanes and germanes in the gas, r²SCAN+rVV10 with zero-point terms was off by 0.18 eV on average (8%), and missed our mark on the changes between like reactions (0.28 eV off, or about 100% of their mean size). On those molecules ωB97M-V (7%) and CCSD(T) (5%) met our marks. Taking SiF₂, SiCl₂, GeCl₂ or GeBr₂ out of a whole dimer on a perfect (100) terrace needed about twice the energy that their measured desorption temperatures imply (2.1 eV or 93% more, for an assumed prefactor of 10¹⁴ per second), which missed our mark, so a real face probably loses them by another route. RPBE has no dispersion term, so can put a state that dispersion binds, as it does a large adsorbed molecule, far too high. The methods' agreement is therefore also counted without it. A value “on a cluster” is a hybrid's on the slab, corrected to the named method on a cluster that is cut from it, and so isn't independent of that hybrid's."}, {"for": ["Ge(111), with one Cl on each top Ge atom; site 1; (*Ge)₂GeCl₂", "Si(111), with one Cl on each top Si atom; site 1; (*Si)₂SiCl₂", "Si(111), with one H on each top Si atom; site 1; (*Si)₂SiCl₂"], "about": "Plane-wave PAW DFT on slabs in the DFT code, with no zero-point terms. A learned potential proposed the structures, r²SCAN+rVV10 converged them, and any other method is a single point on those. Against seven measured activation energies of eliminations from silanes, halodisilanes and germanes in the gas, r²SCAN+rVV10 with zero-point terms was off by 0.18 eV on average (8%), and missed our mark on the changes between like reactions (0.28 eV off, or about 100% of their mean size). On those molecules ωB97M-V (7%) and CCSD(T) (5%) met our marks. Taking SiF₂, SiCl₂, GeCl₂ or GeBr₂ out of a whole dimer on a perfect (100) terrace needed about twice the energy that their measured desorption temperatures imply (2.1 eV or 93% more, for an assumed prefactor of 10¹⁴ per second), which missed our mark, so a real face probably loses them by another route. RPBE has no dispersion term, so can put a state that dispersion binds, as it does a large adsorbed molecule, far too high. The methods' agreement is therefore also counted without it."}], "members": [{"member": "Ge(100)-(2×1), with one Cl on each dimer atom; site 1; (*Ge)₂GeCl₂", "note": "Its own record lists a doubt. Its layer is crowded, and the value includes that strain or its relief.", "r²SCAN+rVV10": 1.48, "HSE06-D3(BJ)": 1.59, "rev-vdW-DF2": 0.78, "RPBE": 0.89, "ωB97M-V on a cluster": 1.66}, {"member": "Ge(111), with one Cl on each top Ge atom; site 1; (*Ge)₂GeCl₂", "note": "Its own record lists a doubt. Its layer is crowded, and the value includes that strain or its relief.", "r²SCAN+rVV10": 1.0, "HSE06-D3(BJ)": 1.17, "rev-vdW-DF2": 0.38, "RPBE": 0.12}, {"member": "Si(100)-(2×1), with one Cl on each dimer atom; site 1; (*Si)₂SiCl₂", "note": "Its own record lists a doubt. Its layer is crowded, and the value includes that strain or its relief.", "r²SCAN+rVV10": 2.36, "HSE06-D3(BJ)": 2.46, "rev-vdW-DF2": 2.01, "RPBE": 1.71, "ωB97M-V on a cluster": 2.61}, {"member": "Si(100)-(2×1), with one H on each dimer atom; site 1; (*Si)₂SiCl₂", "note": "Its own record lists a doubt. Its saddle is very loose, or another motion's.", "r²SCAN+rVV10": 3.12, "HSE06-D3(BJ)": 3.17, "rev-vdW-DF2": 2.61, "RPBE": 2.2, "ωB97M-V on a cluster": 3.05}, {"member": "Si(111), with one Cl on each top Si atom; site 1; (*Si)₂SiCl₂", "note": "Its own record lists a doubt. Its layer is crowded, and the value includes that strain or its relief.", "r²SCAN+rVV10": 1.92, "HSE06-D3(BJ)": 1.99, "rev-vdW-DF2": 1.66, "RPBE": 1.36}, {"member": "Si(111), with one H on each top Si atom; site 1; (*Si)₂SiCl₂", "note": "Its own record lists a doubt. Its saddle is very loose, or another motion's.", "r²SCAN+rVV10": 2.84, "HSE06-D3(BJ)": 2.88, "rev-vdW-DF2": 2.34, "RPBE": 1.92}, {"member": "Si₀.₅Ge₀.₅(100)-(2×1), with one Cl on each dimer atom; site 1; (*Ge)(*Si)SiCl₂", "note": "Its own record lists a doubt. Its saddle is very loose, or another motion's. Its layer is crowded, and the value includes that strain or its relief.", "r²SCAN+rVV10": 2.16, "HSE06-D3(BJ)": 2.27, "rev-vdW-DF2": 1.72, "RPBE": 1.46, "ωB97M-V on a cluster": 2.45}], "agreement": {"margin": 0.03, "all methods but RPBE and ωB97M-V on a cluster": {"on_each_member's_sign": {"agree": 7, "disagree": 0}, "on_each_pair's_order": {"agree": 21, "disagree": 0}}, "all methods": {"on_each_member's_sign": {"agree": 7, "disagree": 0}, "on_each_pair's_order": {"agree": 21, "disagree": 0}}, "HSE06-D3(BJ) against r²SCAN+rVV10": {"on_each_member's_sign": {"agree": 7, "disagree": 0}, "on_each_pair's_order": {"agree": 21, "disagree": 0}, "mean_difference": 0.0929, "mean_absolute_difference_as_percent_of_the_mean_size": 4.4, "mean_absolute_difference_in_changes_between_members_as_percent_of_their_mean_size": 5.8}, "rev-vdW-DF2 against r²SCAN+rVV10": {"on_each_member's_sign": {"agree": 7, "disagree": 0}, "on_each_pair's_order": {"agree": 21, "disagree": 0}, "mean_difference": -0.483, "mean_absolute_difference_as_percent_of_the_mean_size": 22.7, "mean_absolute_difference_in_changes_between_members_as_percent_of_their_mean_size": 20.3}, "RPBE against r²SCAN+rVV10": {"on_each_member's_sign": {"agree": 7, "disagree": 0}, "on_each_pair's_order": {"agree": 21, "disagree": 0}, "mean_difference": -0.746, "mean_absolute_difference_as_percent_of_the_mean_size": 35.1, "mean_absolute_difference_in_changes_between_members_as_percent_of_their_mean_size": 20.7}, "ωB97M-V on a cluster against r²SCAN+rVV10": {"on_each_member's_sign": {"agree": 4, "disagree": 0}, "on_each_pair's_order": {"agree": 6, "disagree": 0}, "mean_difference": 0.162, "mean_absolute_difference_as_percent_of_the_mean_size": 8.7, "mean_absolute_difference_in_changes_between_members_as_percent_of_their_mean_size": 22.5}}}, {"quantity": "the largest rise on the whole way from the reactants to the products, any desorption included, in eV", "methods_and_checks": [{"for": ["Ge(100)-(2×1), with one Cl on each dimer atom; site 1; (*Ge)₂GeCl₂", "Si(100)-(2×1), with one Cl on each dimer atom; site 1; (*Si)₂SiCl₂", "Si(100)-(2×1), with one H on each dimer atom; site 1; (*Si)₂SiCl₂", "Si₀.₅Ge₀.₅(100)-(2×1), with one Cl on each dimer atom; site 1; (*Ge)(*Si)SiCl₂"], "about": "Plane-wave PAW DFT on slabs in the DFT code, with no zero-point terms. A learned potential proposed the structures, r²SCAN+rVV10 converged them, and any other method is a single point on those. Against seven measured activation energies of eliminations from silanes, halodisilanes and germanes in the gas, r²SCAN+rVV10 with zero-point terms was off by 0.18 eV on average (8%), and missed our mark on the changes between like reactions (0.28 eV off, or about 100% of their mean size). On those molecules ωB97M-V (7%) and CCSD(T) (5%) met our marks. Taking SiF₂, SiCl₂, GeCl₂ or GeBr₂ out of a whole dimer on a perfect (100) terrace needed about twice the energy that their measured desorption temperatures imply (2.1 eV or 93% more, for an assumed prefactor of 10¹⁴ per second), which missed our mark, so a real face probably loses them by another route. RPBE has no dispersion term, so can put a state that dispersion binds, as it does a large adsorbed molecule, far too high. The methods' agreement is therefore also counted without it. A value “on a cluster” is a hybrid's on the slab, corrected to the named method on a cluster that is cut from it, and so isn't independent of that hybrid's."}, {"for": ["Ge(111), with one Cl on each top Ge atom; site 1; (*Ge)₂GeCl₂", "Si(111), with one Cl on each top Si atom; site 1; (*Si)₂SiCl₂", "Si(111), with one H on each top Si atom; site 1; (*Si)₂SiCl₂"], "about": "Plane-wave PAW DFT on slabs in the DFT code, with no zero-point terms. A learned potential proposed the structures, r²SCAN+rVV10 converged them, and any other method is a single point on those. Against seven measured activation energies of eliminations from silanes, halodisilanes and germanes in the gas, r²SCAN+rVV10 with zero-point terms was off by 0.18 eV on average (8%), and missed our mark on the changes between like reactions (0.28 eV off, or about 100% of their mean size). On those molecules ωB97M-V (7%) and CCSD(T) (5%) met our marks. Taking SiF₂, SiCl₂, GeCl₂ or GeBr₂ out of a whole dimer on a perfect (100) terrace needed about twice the energy that their measured desorption temperatures imply (2.1 eV or 93% more, for an assumed prefactor of 10¹⁴ per second), which missed our mark, so a real face probably loses them by another route. RPBE has no dispersion term, so can put a state that dispersion binds, as it does a large adsorbed molecule, far too high. The methods' agreement is therefore also counted without it."}], "members": [{"member": "Ge(100)-(2×1), with one Cl on each dimer atom; site 1; (*Ge)₂GeCl₂", "note": "Its own record lists a doubt. Its layer is crowded, and the value includes that strain or its relief.", "r²SCAN+rVV10": 1.83, "HSE06-D3(BJ)": 2.12, "rev-vdW-DF2": 1.06, "RPBE": 0.89, "ωB97M-V on a cluster": 2.09}, {"member": "Ge(111), with one Cl on each top Ge atom; site 1; (*Ge)₂GeCl₂", "note": "Its own record lists a doubt. Its layer is crowded, and the value includes that strain or its relief.", "r²SCAN+rVV10": 1.3, "HSE06-D3(BJ)": 1.58, "rev-vdW-DF2": 0.51, "RPBE": 0.12}, {"member": "Si(100)-(2×1), with one Cl on each dimer atom; site 1; (*Si)₂SiCl₂", "note": "Its own record lists a doubt. Its layer is crowded, and the value includes that strain or its relief.", "r²SCAN+rVV10": 2.86, "HSE06-D3(BJ)": 3.13, "rev-vdW-DF2": 2.36, "RPBE": 1.71, "ωB97M-V on a cluster": 2.93}, {"member": "Si(100)-(2×1), with one H on each dimer atom; site 1; (*Si)₂SiCl₂", "note": "Its own record lists a doubt.", "r²SCAN+rVV10": 3.5, "HSE06-D3(BJ)": 3.75, "rev-vdW-DF2": 2.99, "RPBE": 2.25, "ωB97M-V on a cluster": 3.55}, {"member": "Si(111), with one Cl on each top Si atom; site 1; (*Si)₂SiCl₂", "note": "Its own record lists a doubt. Its layer is crowded, and the value includes that strain or its relief.", "r²SCAN+rVV10": 2.18, "HSE06-D3(BJ)": 2.41, "rev-vdW-DF2": 1.68, "RPBE": 1.36}, {"member": "Si(111), with one H on each top Si atom; site 1; (*Si)₂SiCl₂", "note": "Its own record lists a doubt.", "r²SCAN+rVV10": 3.17, "HSE06-D3(BJ)": 3.39, "rev-vdW-DF2": 2.69, "RPBE": 1.92}, {"member": "Si₀.₅Ge₀.₅(100)-(2×1), with one Cl on each dimer atom; site 1; (*Ge)(*Si)SiCl₂", "note": "Its own record lists a doubt. Its layer is crowded, and the value includes that strain or its relief.", "r²SCAN+rVV10": 2.89, "HSE06-D3(BJ)": 3.16, "rev-vdW-DF2": 2.28, "RPBE": 1.46, "ωB97M-V on a cluster": 3.02}], "agreement": {"margin": 0.03, "all methods but RPBE and ωB97M-V on a cluster": {"on_each_member's_sign": {"agree": 7, "disagree": 0}, "on_each_pair's_order": {"agree": 20, "disagree": 0, "too_close_to_tell": 1}}, "all methods": {"on_each_member's_sign": {"agree": 7, "disagree": 0}, "on_each_pair's_order": {"agree": 20, "disagree": 1}}, "HSE06-D3(BJ) against r²SCAN+rVV10": {"on_each_member's_sign": {"agree": 7, "disagree": 0}, "on_each_pair's_order": {"agree": 20, "disagree": 0, "too_close_to_tell": 1}, "mean_difference": 0.259, "mean_absolute_difference_as_percent_of_the_mean_size": 10.2, "mean_absolute_difference_in_changes_between_members_as_percent_of_their_mean_size": 3.3}, "rev-vdW-DF2 against r²SCAN+rVV10": {"on_each_member's_sign": {"agree": 7, "disagree": 0}, "on_each_pair's_order": {"agree": 20, "disagree": 0, "too_close_to_tell": 1}, "mean_difference": -0.594, "mean_absolute_difference_as_percent_of_the_mean_size": 23.5, "mean_absolute_difference_in_changes_between_members_as_percent_of_their_mean_size": 15.8}, "RPBE against r²SCAN+rVV10": {"on_each_member's_sign": {"agree": 7, "disagree": 0}, "on_each_pair's_order": {"agree": 20, "disagree": 0, "too_close_to_tell": 1}, "mean_difference": -1.15, "mean_absolute_difference_as_percent_of_the_mean_size": 45.2, "mean_absolute_difference_in_changes_between_members_as_percent_of_their_mean_size": 25.5}, "ωB97M-V on a cluster against r²SCAN+rVV10": {"on_each_member's_sign": {"agree": 4, "disagree": 0}, "on_each_pair's_order": {"agree": 5, "disagree": 0, "too_close_to_tell": 1}, "mean_difference": 0.127, "mean_absolute_difference_as_percent_of_the_mean_size": 4.6, "mean_absolute_difference_in_changes_between_members_as_percent_of_their_mean_size": 13.7}}}, {"quantity": "the reaction energy, in eV", "methods_and_checks": [{"for": ["Ge(100)-(2×1), with one Cl on each dimer atom; site 1; (*Ge)₂GeCl₂", "Si(100)-(2×1), with one Cl on each dimer atom; site 1; (*Si)₂SiCl₂", "Si(100)-(2×1), with one H on each dimer atom; site 1; (*Si)₂SiCl₂", "Si₀.₅Ge₀.₅(100)-(2×1), with one Cl on each dimer atom; site 1; (*Ge)(*Si)SiCl₂"], "about": "Plane-wave PAW DFT on slabs in the DFT code, with no zero-point terms. A learned potential proposed the structures, r²SCAN+rVV10 converged them, and any other method is a single point on those. Against seven measured activation energies of eliminations from silanes, halodisilanes and germanes in the gas, r²SCAN+rVV10 with zero-point terms was off by 0.18 eV on average (8%), and missed our mark on the changes between like reactions (0.28 eV off, or about 100% of their mean size). On those molecules ωB97M-V (7%) and CCSD(T) (5%) met our marks. Taking SiF₂, SiCl₂, GeCl₂ or GeBr₂ out of a whole dimer on a perfect (100) terrace needed about twice the energy that their measured desorption temperatures imply (2.1 eV or 93% more, for an assumed prefactor of 10¹⁴ per second), which missed our mark, so a real face probably loses them by another route. RPBE has no dispersion term, so can put a state that dispersion binds, as it does a large adsorbed molecule, far too high. The methods' agreement is therefore also counted without it. A value “on a cluster” is a hybrid's on the slab, corrected to the named method on a cluster that is cut from it, and so isn't independent of that hybrid's."}, {"for": ["Ge(111), with one Cl on each top Ge atom; site 1; (*Ge)₂GeCl₂", "Si(111), with one Cl on each top Si atom; site 1; (*Si)₂SiCl₂", "Si(111), with one H on each top Si atom; site 1; (*Si)₂SiCl₂"], "about": "Plane-wave PAW DFT on slabs in the DFT code, with no zero-point terms. A learned potential proposed the structures, r²SCAN+rVV10 converged them, and any other method is a single point on those. Against seven measured activation energies of eliminations from silanes, halodisilanes and germanes in the gas, r²SCAN+rVV10 with zero-point terms was off by 0.18 eV on average (8%), and missed our mark on the changes between like reactions (0.28 eV off, or about 100% of their mean size). On those molecules ωB97M-V (7%) and CCSD(T) (5%) met our marks. Taking SiF₂, SiCl₂, GeCl₂ or GeBr₂ out of a whole dimer on a perfect (100) terrace needed about twice the energy that their measured desorption temperatures imply (2.1 eV or 93% more, for an assumed prefactor of 10¹⁴ per second), which missed our mark, so a real face probably loses them by another route. RPBE has no dispersion term, so can put a state that dispersion binds, as it does a large adsorbed molecule, far too high. The methods' agreement is therefore also counted without it."}], "members": [{"member": "Ge(100)-(2×1), with one Cl on each dimer atom; site 1; (*Ge)₂GeCl₂", "note": "Its own record lists a doubt. Its layer is crowded, and the value includes that strain or its relief.", "r²SCAN+rVV10": 1.83, "HSE06-D3(BJ)": 2.12, "rev-vdW-DF2": 1.06, "RPBE": -0.1, "ωB97M-V on a cluster": 2.09}, {"member": "Ge(111), with one Cl on each top Ge atom; site 1; (*Ge)₂GeCl₂", "note": "Its own record lists a doubt. Its layer is crowded, and the value includes that strain or its relief.", "r²SCAN+rVV10": 1.3, "HSE06-D3(BJ)": 1.58, "rev-vdW-DF2": 0.51, "RPBE": -0.92}, {"member": "Si(100)-(2×1), with one Cl on each dimer atom; site 1; (*Si)₂SiCl₂", "note": "Its own record lists a doubt. Its layer is crowded, and the value includes that strain or its relief.", "r²SCAN+rVV10": 2.86, "HSE06-D3(BJ)": 3.13, "rev-vdW-DF2": 2.36, "RPBE": 1.14, "ωB97M-V on a cluster": 2.93}, {"member": "Si(100)-(2×1), with one H on each dimer atom; site 1; (*Si)₂SiCl₂", "note": "Its own record lists a doubt.", "r²SCAN+rVV10": 3.5, "HSE06-D3(BJ)": 3.75, "rev-vdW-DF2": 2.99, "RPBE": 1.98, "ωB97M-V on a cluster": 3.55}, {"member": "Si(111), with one Cl on each top Si atom; site 1; (*Si)₂SiCl₂", "note": "Its own record lists a doubt. Its layer is crowded, and the value includes that strain or its relief.", "r²SCAN+rVV10": 2.18, "HSE06-D3(BJ)": 2.41, "rev-vdW-DF2": 1.68, "RPBE": 0.2}, {"member": "Si(111), with one H on each top Si atom; site 1; (*Si)₂SiCl₂", "note": "Its own record lists a doubt.", "r²SCAN+rVV10": 3.17, "HSE06-D3(BJ)": 3.39, "rev-vdW-DF2": 2.69, "RPBE": 1.73}, {"member": "Si₀.₅Ge₀.₅(100)-(2×1), with one Cl on each dimer atom; site 1; (*Ge)(*Si)SiCl₂", "note": "Its own record lists a doubt. Its layer is crowded, and the value includes that strain or its relief.", "r²SCAN+rVV10": 2.89, "HSE06-D3(BJ)": 3.16, "rev-vdW-DF2": 2.28, "RPBE": 1.13, "ωB97M-V on a cluster": 3.02}], "agreement": {"margin": 0.03, "all methods but RPBE and ωB97M-V on a cluster": {"on_each_member's_sign": {"agree": 7, "disagree": 0}, "on_each_pair's_order": {"agree": 20, "disagree": 0, "too_close_to_tell": 1}}, "all methods": {"on_each_member's_sign": {"agree": 5, "disagree": 2}, "on_each_pair's_order": {"agree": 20, "disagree": 1}}, "HSE06-D3(BJ) against r²SCAN+rVV10": {"on_each_member's_sign": {"agree": 7, "disagree": 0}, "on_each_pair's_order": {"agree": 20, "disagree": 0, "too_close_to_tell": 1}, "mean_difference": 0.259, "mean_absolute_difference_as_percent_of_the_mean_size": 10.2, "mean_absolute_difference_in_changes_between_members_as_percent_of_their_mean_size": 3.3}, "rev-vdW-DF2 against r²SCAN+rVV10": {"on_each_member's_sign": {"agree": 7, "disagree": 0}, "on_each_pair's_order": {"agree": 20, "disagree": 0, "too_close_to_tell": 1}, "mean_difference": -0.594, "mean_absolute_difference_as_percent_of_the_mean_size": 23.5, "mean_absolute_difference_in_changes_between_members_as_percent_of_their_mean_size": 15.8}, "RPBE against r²SCAN+rVV10": {"on_each_member's_sign": {"agree": 5, "disagree": 2}, "on_each_pair's_order": {"agree": 20, "disagree": 0, "too_close_to_tell": 1}, "mean_difference": -1.8, "mean_absolute_difference_as_percent_of_the_mean_size": 70.9, "mean_absolute_difference_in_changes_between_members_as_percent_of_their_mean_size": 34.7}, "ωB97M-V on a cluster against r²SCAN+rVV10": {"on_each_member's_sign": {"agree": 4, "disagree": 0}, "on_each_pair's_order": {"agree": 5, "disagree": 0, "too_close_to_tell": 1}, "mean_difference": 0.127, "mean_absolute_difference_as_percent_of_the_mean_size": 4.6, "mean_absolute_difference_in_changes_between_members_as_percent_of_their_mean_size": 13.7}}}]}